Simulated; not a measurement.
{"formula": "CsMnRhCl6", "space_group": "P312", "property": "refractive index and optical absorption", "method": {"name": "r²SCAN+U+rVV10 by independent particles, moved to HSE06's gap, without excitons, local fields, phonons or spin–orbit coupling", "program": "dft", "known_error": "We have no test on magnets, and in our tests on 54 other crystals with direct gaps over 1.2 eV, it missed the refractive index measured below the gap by 3% on average."}, "notes": ["In a magnet one shift for all transitions is crude, and those within an ion's own shell, which colour many such crystals, are missing.", "The onsets share the error of HSE06's gap. In our tests on 44 magnetic insulators of 3d metals, HSE06 missed the measured gap, mostly an edge of absorption, by 0.7 eV on average, and was usually too wide.", "Coordinates of k are in the reciprocal axes of the conventional cell.", "The remaining notes are on the crystal's structure and ground state.", "In our tests on five chlorides and bromides, the gap in r²SCAN with a U was up to 1.5 eV too narrow.", "r²SCAN+U+rVV10 can choose the wrong magnetic order, or give one to a crystal that really has none."], "caution": "The crystal's structure or ground state is in some doubt; see the notes after the results.", "structure": {"cell": {"a": 6.302, "c": 7.81}, "sites": [["Cs", "1a", 0, 0, 0], ["Mn", "1d", "1/3", "2/3", 0.5], ["Rh", "1f", "2/3", "1/3", 0.5], ["Cl", "6l", 0.3716, 0.0219, 0.6749]], "relaxed_in": "r²SCAN+U+rVV10 (U = 1.7 eV on Mn)", "starting_structure": "a calculated one from the Alexandria database"}, "values": {"refractive_index_at_long_wavelengths": 1.81, "electronic_permittivity": 3.27, "refractive_index_at_589_nm": 1.86, "refractive_index_at_589_nm_by_polarisation": {"across c": 1.87, "along c": 1.84}, "birefringence_at_long_wavelengths": 0.025, "birefringence_at_589_nm": 0.036, "abbe_number": 19, "onset_of_direct_absorption_at_1_per_μm_eV": 3.32, "onset_above_band_gap_eV": 0.08, "onset_of_direct_absorption_at_10_per_μm_eV": 3.6, "direct_absorption_at_589_nm_per_μm": 0, "efficiency_of_an_ideal_solar_cell_0.5_μm_thick_by_direct_absorption_percent": 2.1}, "ground_state": {"method": "r²SCAN+U+rVV10", "program": "dft", "energy_above_hull_meV_per_atom": 50, "magnetic_order": "ferromagnetic", "kind_of_order_is_decided_in_this_method": false}, "notes_on_the_results": {"notes": ["Every transition is moved up by 1.14 eV, which makes the least direct gap 3.26 eV, as in HSE06. That is also its band gap, to within 0.02 eV.", "The transition across r²SCAN+U+rVV10's least direct gap, at a point near k = (0.67, −0.33, 0.02), is forbidden or nearly so: its Kane energy 2|p|²/m is under 0.01 eV. The first transition at that point whose mean Kane energy is 1 eV or more lies 2.06 eV higher.", "The polarisations' onsets lie close together: their spread, from where one reaches 1 per μm to where all do, is 0.07 eV.", "Up to 10 eV, the mean ε₂, smoothed by 0.1 eV, has 5 peaks, of which the lowest in energy and the most prominent are 0.86 at 3.6 eV, 4.9 at 5.3 eV, 3.5 at 6.6 eV and 1.9 at 7.8 eV.", "The remaining notes are on the crystal's structure and ground state.", "The magnetic order is undecided, since the lowest states are too close to rank with confidence."]}, "run_times": {"this_property": ["HSE06 single point with band energies (9 atoms, 24 k-points, bands at 4 k-points, spin-polarised): 58 s on 16 vCPUs (Intel Xeon).", "r²SCAN+U+rVV10 single point with independent-particle optics (9 atoms, 192 k-points, 102 bands, k·p interpolation between the k-points, spin-polarised): 66 s on 16 vCPUs (Intel Xeon).", "r²SCAN+U+rVV10 single point with independent-particle optics (9 atoms, 192 k-points, 1 k-point for the optics, 28 empty bands, spin-polarised): 18 s on 16 vCPUs (AMD EPYC).", "Together these used 38 vCPU-minutes."]}}